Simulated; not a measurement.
{"formula": "NiSc7Cl12", "space_group": "R-3", "property": "electronic permittivity and Born charges", "method": {"name": "HSE06 perturbation theory, with the ions held, on the structure from r²SCAN, in its magnetic order", "program": "dft", "known_error": "In our tests of HSE06 on 15 magnetic insulators, beside four in which it gave no value or didn't finish, the electronic permittivity was typically 6% from the measured one, and no crystal's mean error was much over 10%, except in two compounds of Eu, whose values were 20 and 51% too high."}, "notes": ["The indices and the reflectance, at normal incidence, hold well below the gap and above the vibrations, and the polarisability is by Clausius and Mossotti's relation. A single permittivity is a mean over directions, and the single index and the reflectance follow from the mean electronic permittivity. The principal indices are listed lowest first, and the birefringence is their spread.", "Tensors have x along a and y in the plane of a and b, and a Born tensor is that of the atom at its site's listed position, with a row for each direction of the field. An element's sites are numbered in the structure's order.", "The structure's stability wasn't tested in HSE06.", "The remaining notes are on the crystal's structure and ground state.", "r²SCAN can choose the wrong magnetic order, or give one to a crystal that really has none."], "caution": "Some of these results are doubtful; see the notes after them.", "structure": {"cell": {"a": 13.258, "c": 9.09}, "sites": [["Ni", "3a", 0, 0, 0], ["Sc", "3b", 0, 0, 0.5], ["Sc", "18f", 0.0439, 0.1662, 0.8481], ["Cl", "18f", 0.0233, 0.5844, 0.6584], ["Cl", "18f", 0.0487, 0.1763, 0.3357]], "relaxed_in": "r²SCAN", "starting_structure": "a calculated one from the Open Quantum Materials Database"}, "values": {"electronic_permittivity": 5.31, "refractive_index": 2.3, "principal_refractive_indices": [2.216, 2.216, 2.47], "birefringence": 0.254, "reflectance_below_the_gap": 0.156, "electronic_polarisability_Å3_per_formula_unit": 64.9, "electronic_permittivity_tensor": [[4.91, 0, 0], [0, 4.91, 0], [0, 0, 6.1]], "born_charges_e": [{"site": "Ni", "mean": -3.43, "tensor": [[-3.16, -0.03, 0], [0.03, -3.16, 0], [0, 0, -3.96]]}, {"site": "Sc1", "mean": 1.19, "tensor": [[1.43, 0.06, 0], [-0.06, 1.43, 0], [0, 0, 0.72]]}, {"site": "Sc2", "mean": 2.79, "tensor": [[2.06, -0.17, -0.23], [-0.2, 3.3, -0.37], [-0.34, 0.04, 3.01]]}, {"site": "Cl1", "mean": -1.41, "tensor": [[-2.16, -0.75, -0.49], [-0.74, -1.0, -0.54], [-0.43, -0.46, -1.08]]}, {"site": "Cl2", "mean": -1.01, "tensor": [[-0.82, 0.01, 0.03], [0.04, -0.81, -0.17], [-0.1, 0.42, -1.39]]}]}, "ground_state": {"method": "r²SCAN", "program": "dft", "energy_above_hull_meV_per_atom": 0, "magnetic_order": "ferromagnetic", "kind_of_order_is_decided_in_this_method": false}, "notes_on_the_results": {"notes": ["Where the gap without exact exchange is narrow or closed, as it is here, HSE06's electronic permittivity can be far off.", "The remaining notes are on the crystal's structure and ground state.", "The magnetic order is undecided, since the lowest states are too close to rank with confidence. The spins lie 8.2 Å or more apart and hardly couple, so they would be paramagnetic at all but the lowest temperatures.", "Without a U, the gap in r²SCAN of a compound with moments on an open d shell can be several times too narrow."]}, "run_times": {"this_property": ["HSE06 single point (20 atoms, 3×3×3 k-mesh, spin-polarised): 37 s on 16 vCPUs (AMD EPYC).", "HSE06 DFPT permittivity and Born charges with their ground state (20 atoms, 3×3×3 k-mesh, further k-points of its own for the field's response, spin-polarised): 26 min on 32 vCPUs (Intel Xeon).", "Together these used 14 vCPU-hours."]}}